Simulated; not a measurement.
{"formula": "BaCaO2", "space_group": "Pnma", "property": "point defect", "of": {"defect": "N on O's site", "site": ["O", "4c", 0.2158, 0.25, 0.4817]}, "method": {"name": "HSE06 supercell at one k-point, with the atoms held where r²SCAN left them after a search in PBEsol, and corrected for its size", "program": "VASP 6.6.1, with our DFT code for the band gap and the permittivities, and pydefect 0.10.1 for the correction"}, "notes": ["Each charge's spin was chosen at a k-point that splits degenerate levels, and in PBEsol unless another came close there, so a higher one may be the true one. Only the nearest neighbours are listed, so longer bonds may be left out.", "The remaining notes are on the crystal's structure and ground state.", "The gap in r²SCAN is typically 20 to 30% too narrow, by our tests."], "caution": "Some of these results are doubtful; see the notes after them.", "structure": {"cell": {"a": 6.256, "b": 3.713, "c": 12.127}, "sites": [["Ba", "4c", 0.0896, 0.25, 0.1421], ["Ca", "4c", 0.413, 0.25, 0.8926], ["O", "4c", 0.1561, 0.25, 0.752], ["O", "4c", 0.2158, 0.25, 0.4817]], "relaxed_in": "r²SCAN", "starting_structure": "a calculated one from the Materials Project"}, "values": {"host_band_gap_eV": 4.27, "stable_charges": null, "transition_levels": [{"charges": "+3/+2", "above_valence_band_eV": 0.69, "below_conduction_band_eV": 3.58}, {"charges": "+2/0", "above_valence_band_eV": null, "below_conduction_band_eV": null}, {"charges": "0/-1", "above_valence_band_eV": 2.15, "below_conduction_band_eV": 2.12}]}, "ground_state": {"method": "r²SCAN", "program": "our DFT code", "energy_above_hull_meV_per_atom": 59, "magnetic_order": "none"}, "notes_on_the_results": {"notes": ["Charges from +3 to −1 were calculated, in a supercell of 64 atoms whose images lie 9.7 Å apart. There, at one mean-value k-point, away from Γ, VASP relaxed 20 defect structures with PBEsol, and then, with r²SCAN, the best at each charge that the defect held. A relaxation stops, often at its first step in the second functional, once it is predicted to gain under 4 meV more in the first or 8 meV in the second, and that gain is counted. One that runs out of steps may have up to 50 meV left. The size correction (after Kumagai and Oba) uses a static permittivity of 15.0 to 18.8 by axis. Of two sites it is on the one that is lowest at a charge of −1, by 0.24 eV in PBEsol. Its other charges were started only there, and on another site its levels may differ.", "VASP then ran HSE06 on five of the defect's structures and on the perfect cell, with the atoms held. Those are the states that were stable in r²SCAN or might become so, and the hybrid hasn't tested any other charge. The valence-band top is the perfect cell's highest level, moved by r²SCAN's step from its k-point to the true top, and the gap of 4.3 eV is HSE06's by our DFT code.", "The study in r²SCAN has these doubts. The closed shell at a charge of +1 came out unstable beside a stable open one, from whose structure it wasn't started. So a lower form or spin of it may have been missed, and its energy and levels aren't settled. The hybrid ran only on its structures, so a level beside a charge of +1 isn't settled here either.", "As the Fermi level rises through the gap, the defect's charge seems to go from +3 to +2, then 0, then −1. (+3/+2) lies 0.69 eV above the valence-band top and 3.58 eV below the conduction-band bottom. (+2/0) isn't settled, and came out 1.25 eV above the valence-band top and 3.02 eV below the conduction-band bottom. It takes more than one electron at once (negative U), and there the charge +1 lies 0.35 eV higher. (0/−1) lies 2.15 eV above the valence-band top and 2.12 eV below the conduction-band bottom.", "Counting from the valence-band top, the study from r²SCAN's energies, in the same gap, has (+3/+2) at 0.67 eV; (+2/0) at 1.06 eV; (0/−1) at 2.14 eV. Not all of that study's levels are settled.", "At a charge of −1, it has 3 Ca at 2.33 to 2.44 Å and 3 Ba at 2.69 to 2.89 Å, where O had 3 Ca at 2.29 to 2.43 Å and 3 Ba at 2.78 to 2.95 Å. At a charge of 0, with one unpaired electron and 83% of the atoms' spin on one N, it has 3 Ca at 2.41 to 2.54 Å and 3 Ba at 2.73 to 2.97 Å, where O had 3 Ca at 2.29 to 2.43 Å and 3 Ba at 2.78 to 2.95 Å. At a charge of +2, with one unpaired electron and 92% of the atoms' spin on one N and one O, it has 1 O at 1.37 Å, 1 Ca at 2.53 Å and 2 Ba at 2.96 Å, where O had 3 Ca at 2.29 to 2.43 Å and 3 Ba at 2.78 to 2.95 Å (of which 1 Ba is now 3.12 Å away and 2 Ca are now 2.51 Å away), and lies 0.3 Å off the site, and one O atom has moved 1.6 Å towards the defect's site. At a charge of +3, with two unpaired electrons and 93% of the atoms' spin on one N and one O, it has 1 O at 1.27 Å and 2 Ba at 3.13 Å, where O had 3 Ca at 2.29 to 2.43 Å and 3 Ba at 2.78 to 2.95 Å (of which 1 Ba is now 3.01 Å away and 3 Ca are now 2.54 to 2.74 Å away), and one O atom has moved 1.9 Å towards the defect's site.", "At a charge of +3, HSE06 leaves a force of 1.1 eV/Å, net of any in the perfect cell, on an atom, so that state might gain up to some tenths of an eV by relaxing.", "HSE06 often makes so wide a gap too narrow, by a few tenths of an eV or, in the widest, by over 2 eV, so levels may lie further from one edge or both than is given, and one just inside the true gap may be missed."], "on_the_method": {"known_error": "Only two deep acceptors' levels were checked, which were 0.06 and 0.13 eV deeper than measured."}}, "run_times": {"this_property": ["Our DFT code, r²SCAN single point (16 atoms, 30 k-points): 11 s on 4 vCPUs (AMD EPYC).", "Our DFT code, HSE06 single point with band energies (16 atoms, 30 k-points, bands at 1 k-point): 40 s on 16 vCPUs (AMD EPYC).", "Our DFT code, r²SCAN single point with band energies (16 atoms, 64 k-points, bands at 4 k-points): 14 s on 4 vCPUs (AMD EPYC).", "Our DFT code, r²SCAN DFPT Γ-point phonons, permittivity and Born charges with their ground state (16 atoms, 30 k-points, further k-points of its own for the field's response): 34 s on 16 vCPUs (AMD EPYC).", "pydefect, finite-size charge corrections, 25 runs: 2 to 4 s each on 4 vCPUs (AMD EPYC), summing to 72 s.", "Its runs, timed or not, include those on the perfect crystal, and the semilocal search for the defect's structures."]}}